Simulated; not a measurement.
{"material": "amorphous Ge₁₀Se₇₆S₁₄", "nominal_atomic_percent": {"Ge": 10.0, "S": 14.0, "Se": 76.0}, "how_its_cells_were_made": "A learned potential (a NEP) cooled 6 melts of about 100 atoms (starting temperature 1200 K) at 0.7 K/ps, under 0.3 GPa, and another, PET-MAD, annealed them. VASP, in r²SCAN+rVV10 without spin, then relaxed each glass's atoms and volume at 0 K. The melts were cooled under a load, which was chosen to bring six trial glasses near their measured densities. So fast a quench leaves more disorder than a real glass has, and the composition may really crystallise or unmix.", "cells": 6, "density": {"method": "The volume that VASP's r²SCAN+rVV10 gave after the learned potential's quench.", "known_error": "It was about 4% under the measured density in 32 chalcogenide glasses and films.", "g_per_cm3": 3.94}, "thermal_conductivity": {"method": "Calculated by the harmonic theory of Allen and Feldman, in r²SCAN+rVV10 without spin, by our plane-wave PAW DFT code. That relaxed each cell's atoms again at its volume, to 0.003 eV/Å, and found its force constants by perturbation theory, at 300 eV and Γ. They were interpolated to 4×4×4 wavevectors, with the long-ranged forces of the Born charges. A mode's diffusivity sums its couplings to the others by the heat flux, and we gave that sum's delta function a Gaussian's standard deviation of 0.38 to 0.4 meV, which is four spacings of the lower half of the modes. The modes have Bose–Einstein statistics, and the structure is frozen at every temperature. Anharmonicity, the long free paths of sound waves, any electrons' heat and a film's interfaces are left out.", "known_error": "It usually reads low, and it failed its check on changes. For about 35 chalcogenide glasses and films at room temperature, it gave a median of about 0.75 of the measured value, and 0.6 to 1.15 for eight in ten. Most bulk selenides read about 0.7, as did Ge₂Sb₂Te₅, the best-measured film, while one laboratory's films and two Te-rich glasses mostly read high. It followed the changes among bulk Ge–Ga–Se glasses, but among like tellurides it did worse than assuming none. Other temperatures are unchecked, and many such glasses soften or crystallise below 600 K.", "numerical_tests": "In tests on about ten chalcogenide cells, another k-point moved the value at 300 K by up to 4%, and the recommended 500 eV by about 1% at most. Leaving out the Born charges' forces lowered it by 2 to 6%. VASP's force constants, with our own sum, gave 7% more in one cell. Twice the atoms moved GeSe₂'s by −1 ± 3%.", "at_300_k_w_per_m_k": 0.127, "its_standard_error_over_the_cells": 0.003, "by_cell_at_300_k_w_per_m_k": {"1": 0.116, "2": 0.125, "3": 0.138, "4": 0.13, "5": 0.124, "6": 0.131}, "thermal_diffusivity_at_300_k_mm2_per_s": 0.0989, "by_temperature_w_per_m_k": {"100 K": 0.118, "150 K": 0.124, "200 K": 0.126, "250 K": 0.127, "300 K": 0.127, "400 K": 0.128, "500 K": 0.128, "600 K": 0.128}}, "minimum_thermal_conductivity": {"method": "Cahill and Pohl's formula, for comparison, with the speeds of sound from Voigt's averages of VASP's r²SCAN+rVV10 elastic constants. For those a learned potential proposed how the ions follow a strain.", "known_error": "It reads high. For about 35 chalcogenides, the value at 300 K was a median 1.3 times the measured one, and 1.1 to 2.1 for eight in ten. Such cells' Young's moduli average about 14% under the measured ones, so the speeds are probably a little low.", "longitudinal_and_transverse_speeds_km_per_s": [2.05, 1.1], "at_300_k_w_per_m_k": 0.24, "at_high_temperature_w_per_m_k": 0.24}, "thermodynamics": {"method": "Our harmonic sums over the same r²SCAN+rVV10 modes of our DFT code, at constant volume.", "known_error": "They weren't checked against measurements. They leave out anharmonicity, expansion, the glass transition and the configurational entropy.", "heat_capacity_j_per_g_k": {"100 K": 0.235, "150 K": 0.281, "200 K": 0.305, "250 K": 0.318, "300 K": 0.326, "400 K": 0.335, "500 K": 0.34, "600 K": 0.342}, "vibrational_entropy_at_300_k_j_per_k_and_mole_of_atoms": 41.6, "zero_point_energy_mev_per_atom": 28.2}, "vibrations": {"method": "Our sums over the same harmonic r²SCAN+rVV10 modes and Allen–Feldman diffusivities of our DFT code, with the cells pooled. A participation ratio is 1 where all atoms share a mode's energy equally.", "known_error": "They weren't checked against measurements. In four cells of various glasses, VASP's wavenumbers agreed within about 5 cm⁻¹ (root mean square). So small a cell describes the lowest band poorly, and overstates a localised mode's participation ratio.", "columns": ["per cent of the modes", "their mean diffusivity in mm²/s", "per cent of the conductivity at 300 K", "their mean participation ratio at Γ", "per cent of the infrared intensity at Γ, by the Born charges of every cell"], "by_wavenumber_per_cm": {"0 to 50": [19.6, 0.26, 54.8, 0.45, 1.3], "50 to 100": [23.8, 0.128, 32.6, 0.4, 5.2], "100 to 150": [16.0, 0.053, 8.9, 0.26, 6.4], "150 to 200": [5.0, 0.009, 0.4, 0.07, 4.9], "200 to 250": [11.2, 0.012, 1.3, 0.09, 16.2], "250 to 300": [14.5, 0.012, 1.6, 0.09, 28.9], "300 to 350": [4.0, 0.005, 0.2, 0.04, 16.5], "350 to 400": [5.1, 0.004, 0.2, 0.03, 18.2], "400 to 450": [0.6, 0.002, 0.0, 0.02, 2.1], "450 to 500": [0.2, 0.001, 0.0, 0.02, 0.3]}}, "dielectric_response": {"method": "Perturbation theory in r²SCAN+rVV10 by our DFT code, on one shifted k-point, with the ions' part from the harmonic modes at Γ. One soft mode can dominate that part in a cell, so these are medians over every cell.", "known_error": "These weren't checked against measurements, and defect levels in a quenched cell's gap can inflate them. In 99 chalcogenide cells the electronic constant was a median 6% above that of a method in VASP, and the static one 9%.", "electronic_dielectric_constant": 6.66, "static_dielectric_constant": 8.14, "mean_born_charges_e": {"Ge": 2.43, "S": -0.81, "Se": -0.17}}, "run_times": ["r²SCAN+rVV10 relaxation, perturbation theory with a field and Allen–Feldman sums in our DFT code, 6 runs (100 atoms): 931 to 1,307 s each on 16 vCPUs (AMD EPYC)."]}